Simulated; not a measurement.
{"formula": "C3H10N9NaO5", "space_group": "Pc", "property": "effective masses", "method": {"name": "r²SCAN+rVV10 without spin–orbit coupling or phonons, as the bare bands' conductivity masses, averaged over each edge's carriers at 300 K", "program": "The DFT code and BoltzTraP2 26.3.1"}, "notes": ["A carrier's mass is the harmonic mean over directions.", "The distance to the next band is the least at one k-point, among the states within 0.1 eV of the edge.", "A density-of-states mass gives the effective density of states at 300 K, and can lie under the conductivity mass where a band isn't parabolic.", "Values are capped at 50 mₑ. A heavier mass is only rough, and the interpolation's noise can make it far too light.", "Coordinates of k are in the reciprocal axes of the conventional cell.", "The remaining notes are on the crystal's structure and ground state.", "The gap in r²SCAN+rVV10 is typically 20 to 30% too narrow, by our tests."], "caution": "Some of these results are doubtful; see the notes after them.", "values": {"electron_mass_mₑ": 19, "electron_masses_by_direction_mₑ": {"along b": 6.8, "at 3° from c": "over 50", "at 3° from the normal to the bc plane": "over 50"}, "electron_mass_within_layers_mₑ": 13, "electron_density_of_states_mass_mₑ": 12, "effective_density_of_conduction_states_at_300_K_per_cm3": 9.9e+20, "conduction_bottom_at": "zone-boundary point k = (0, 0.5, 0)", "distance_to_the_next_conduction_band_eV": 0.0, "hole_mass_mₑ": 8.5, "hole_masses_by_direction_mₑ": {"along b": 3.6, "along c": 14, "normal to the bc plane": "over 50"}, "hole_mass_within_layers_mₑ": 7.1, "hole_density_of_states_mass_mₑ": 9.0, "effective_density_of_valence_states_at_300_K_per_cm3": 6.8e+20, "valence_top_at": "zone-boundary point k = (0.5, 0, 0)", "distance_to_the_next_valence_band_eV": 0.0}, "structure": {"cell": {"a": 11.634, "b": 3.438, "c": 15.037, "beta": 121.76}, "sites": [["Na", "2a", -0.0013, 0.0576, -0.0014], ["C", "2a", 0.3614, 0.247, 0.215], ["C", "2a", 0.4329, 0.3126, 0.1603], ["C", "2a", 0.5751, 0.209, 0.2104], ["O", "2a", 0.0035, 0.264, 0.749], ["O", "2a", 0.0779, 0.4236, 0.4384], ["O", "2a", 0.4331, 0.4777, 0.5213], ["O", "2a", 0.6393, 0.2953, 0.9782], ["O", "2a", 0.9026, 0.4532, 0.5469], ["N", "2a", 0.2086, 0.8846, 0.746], ["N", "2a", 0.2334, 0.1208, 0.1693], ["N", "2a", 0.3156, 0.7679, 0.8331], ["N", "2a", 0.3625, 0.4629, 0.0678], ["N", "2a", 0.4143, 0.3171, 0.3167], ["N", "2a", 0.6505, 0.1979, 0.1663], ["N", "2a", 0.6538, 0.0939, 0.3095], ["N", "2a", 0.7737, 0.0755, 0.2378], ["N", "2a", 0.7748, 0.0149, 0.3234], ["H", "2a", 0.0568, 0.4811, 0.8699], ["H", "2a", 0.0757, 0.1032, 0.7512], ["H", "2a", 0.1755, 0.4543, 0.4849], ["H", "2a", 0.3679, 0.3623, 0.4488], ["H", "2a", 0.5617, 0.4457, 0.9231], ["H", "2a", 0.6446, 0.0814, 0.938], ["H", "2a", 0.627, 0.2455, 0.09], ["H", "2a", 0.807, 0.4875, 0.0167], ["H", "2a", 0.9375, 0.4143, 0.6217], ["H", "2a", 0.9345, 0.0845, 0.7422]], "relaxed_in": "r²SCAN+rVV10", "starting_structure": "a measured one from the Crystallography Open Database"}, "ground_state": {"method": "r²SCAN+rVV10", "program": "dft", "energy_above_hull_meV_per_atom": 256, "magnetic_order": "none"}, "notes_on_the_results": {"notes": ["Electrons, whose edge lies at the zone-boundary point k = (0, 0.5, 0): 6.80 mₑ along b, 150 at 3° from c and 410 at 3° from the normal to the bc plane, with a harmonic mean of 19.2. Within the layers the mass runs from 6.80 mₑ along b to 390 at 8° from the normal to the bc plane, with a harmonic mean of 13.4, or 12.0 with the heavier counted as 50. Their density-of-states mass, with all bands and valleys, is 11.6 mₑ. At the edge's own wavevector, the next band lies 0.03 eV higher. Among the states within 0.1 eV of the edge, that vertical distance falls to zero.", "Holes, whose edge lies at the zone-boundary point k = (0.5, 0, 0): 3.58 mₑ along b, 13.6 along c and 710 normal to the bc plane, with a harmonic mean of 8.46. Within the layers the mass runs from 3.58 mₑ along b to 360 at 8° from the normal to the bc plane, with a harmonic mean of 7.09, or 6.68 with the heavier counted as 50. Their density-of-states mass, with all bands and valleys, is 8.99 mₑ. At the edge's own wavevector, the next band lies 0.03 eV lower. Among the states within 0.1 eV of the edge, that vertical distance falls to zero.", "The remaining notes are on the crystal's structure and ground state.", "Its volume ends 5% smaller than in the measured structure from which it began. The calculation leaves out thermal and zero-point expansion."], "on_the_method": {"known_error": "We have no test on bands as narrow as its electrons' and holes', whose masses depend strongly on the functional, and whose real carriers often hop as small polarons."}}, "run_times": {"this_property": ["r²SCAN+rVV10 single point with band energies, 4 runs (56 atoms, 24 k-points): from 33 s (bands at 35 k-points) to 1.7 min (bands at 320 k-points) on 16 vCPUs (AMD EPYC), summing to 4.7 min.", "BoltzTraP2, band interpolation and Boltzmann transport (56 atoms, 4 bands, 115 irreducible k-points): 2 s on 4 vCPUs (AMD EPYC).", "Together these used 76 vCPU-minutes."]}}